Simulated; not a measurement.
{"formula": "Hf(HPO4)2·H2O", "space_group": "P2_1/c", "property": "band gap", "method": {"name": "HSE06, without phonons or spin–orbit coupling, but for the values that name the coupling", "program": "dft"}, "notes": ["The change that spin–orbit coupling makes to the gap is from HSE06 made self-consistent with it.", "Coordinates of k are in the reciprocal axes of the conventional cell."], "structure": {"cell": {"a": 8.872, "b": 5.125, "c": 16.065, "beta": 111.76}, "sites": [["Hf", "4e", 0.2412, 0.2498, 0.4892], ["H", "4e", 0.16, 0.1012, 0.2437], ["H", "4e", 0.2073, 0.6189, 0.2508], ["H", "4e", 0.3251, 0.77, 0.3305], ["H", "4e", 0.4286, 0.7416, 0.7302], ["P", "4e", -0.0057, 0.7502, 0.3845], ["P", "4e", 0.4779, 0.757, 0.6074], ["O", "4e", 0.0476, 0.0296, 0.9112], ["O", "4e", 0.0933, 0.2416, 0.7207], ["O", "4e", 0.1243, 0.1554, 0.5737], ["O", "4e", 0.138, 0.5642, 0.9068], ["O", "4e", 0.2719, 0.722, 0.7658], ["O", "4e", 0.3336, 0.5785, 0.5622], ["O", "4e", 0.3704, 0.1668, 0.908], ["O", "4e", 0.437, 0.0377, 0.5737], ["O", "4e", 0.4769, 0.2459, 0.7893]], "relaxed_in": "r²SCAN+rVV10", "starting_structure": "a calculated one from the Materials Project"}, "values": {"band_gap_eV": 7.68, "gap_type": "indirect", "valence_top_at": "Γ", "conduction_bottom_at": "zone-boundary point k = (0.5, 0.5, 0)", "least_direct_gap_eV": 7.73, "least_direct_gap_at": "Γ", "band_gap_with_spin_orbit_eV": 7.63, "least_direct_gap_with_spin_orbit_eV": 7.67}, "ground_state": {"method": "r²SCAN+rVV10", "program": "dft", "energy_above_hull_meV_per_atom": 0, "band_gap_eV": 6.34, "band_gap_with_spin_orbit_eV": 6.29, "magnetic_order": "none"}, "notes_on_the_results": {"on_the_method": {"known_error": "In our tests on 19 crystals other than halides to which it gave over 6 eV, HSE06 missed the measured gap, mostly an edge of absorption, by 0.65 eV on average, and was usually too narrow."}}, "run_times": {"this_property": ["HSE06 single point with band energies (64 atoms, 8 k-points, bands at 4 k-points): 41 s on 16 vCPUs (AMD EPYC).", "HSE06 single point (64 atoms, 6 k-points): 28 s on 16 vCPUs (AMD EPYC).", "HSE06+SOC single point (64 atoms, 6 k-points): 1.8 min on 32 vCPUs (AMD EPYC).", "Together these used 76 vCPU-minutes."]}}